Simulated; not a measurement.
{"formula": "Mn2(CO3)3", "space_group": "P-1", "property": "band gap and magnetic moments under pressure", "method": {"name": "r²SCAN+U (U = 1.7 eV on Mn), from cells of slightly less and more volume with the shape and atoms relaxed, at 0 K", "program": "dft", "known_error": "In our tests of r²SCAN on nine mostly stiff crystals without moments, the gap's dE/d ln V was on average 1.0 eV from the measured one and its dE/dP 7 meV per GPa, though a soft crystal's error per GPa can be many times that, and those tests say nothing of a magnet's slopes."}, "notes": ["The remaining notes are on the crystal's structure and ground state.", "In our tests on oxides, the gap in r²SCAN with a U missed measured ones by 0.5 eV on average, and was about as often too wide as too narrow.", "r²SCAN+U can choose the wrong magnetic order, or give one to a crystal that really has none."], "structure": {"cell": {"a": 7.262, "b": 7.89, "c": 7.868, "alpha": 60.18, "beta": 84.7, "gamma": 89.64}, "sites": [["Mn", "2i", 0.0392, 0.174, 0.1612], ["Mn", "2i", 0.4603, 0.1697, 0.1677], ["C", "2i", 0.2403, 0.0774, 0.8731], ["C", "2i", 0.2539, 0.5388, 0.0861], ["C", "2i", 0.2559, 0.868, 0.5437], ["O", "2i", 0.0891, 0.8132, 0.6279], ["O", "2i", 0.0932, 0.0511, 0.812], ["O", "2i", 0.1048, 0.6225, 0.0562], ["O", "2i", 0.2333, 0.1621, 0.9791], ["O", "2i", 0.2515, 0.3482, 0.1579], ["O", "2i", 0.2648, 0.9859, 0.3538], ["O", "2i", 0.3979, 0.8079, 0.6302], ["O", "2i", 0.4009, 0.0396, 0.8267], ["O", "2i", 0.4129, 0.6215, 0.0623]], "relaxed_in": "r²SCAN+U (U = 1.7 eV on Mn)", "starting_structure": "a calculated one from the Alexandria database"}, "values": {"gap_slope_with_pressure_meV_per_GPa": 43.2, "gap_slope_with_log_volume_eV": -1.26, "least_direct_gap_slope_with_log_volume_eV": -1.3, "log_moment_slope_with_log_volume": 0.12, "hydrostatic_bulk_modulus_GPa": 29.1}, "ground_state": {"method": "r²SCAN+U", "program": "dft", "energy_above_hull_meV_per_atom": 62, "band_gap_eV": 1.01, "magnetic_order": "antiferromagnetic"}, "notes_on_the_results": {"notes": ["With 2% less and more volume (steps of 0.02 in ln V), and the shape and atoms relaxed, in the same magnetic order, the pressure changes by +0.58 and −0.58 GPa, which is a bulk modulus of 29.1 GPa. Each 1% of volume changes a by 0.07%, b by 0.48% and c by 0.57%, and the angles too.", "The r²SCAN+U gap changes by +25 meV when squeezed and by −25 meV when stretched, so dE/d ln V is −1.26 eV and dE/dP is 43.2 meV per GPa.", "The least direct gap changes by +26 meV when squeezed and by −26 meV when stretched, so its dE/d ln V is −1.30 eV and its dE/dP is 44.6 meV per GPa.", "The integral of the spin density's size, which is 0.61 μB per atom, changes by −0.23% when squeezed and by +0.24% when stretched, so d ln m/d ln V is 0.12."]}, "run_times": {"this_property": ["r²SCAN+U relaxation in a fixed cell, 11 runs (56 atoms, 60 k-points, spin-polarised): from 86 s (4 steps) to 5.3 min (7 steps) on 16 vCPUs, summing to 30 min.", "r²SCAN+U single point with band energies, 3 runs (56 atoms, 60 k-points, spin-polarised): from 72 s to 3.5 min (both of those: bands at 37 k-points) on 16 vCPUs, summing to 6.8 min.", "Together these used 9.7 vCPU-hours."]}}